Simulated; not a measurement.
{"formula": "Sc4Ir2Ag", "space_group": "R-3m", "property": "orbital make-up of the electronic states", "method": {"name": "r²SCAN, with Löwdin's projections of the states", "program": "our DFT code", "known_error": "In our tests on 61 crystals, our DFT code and VASP agreed within 0.05 eV on a centre and 1 point on a share nine times in ten, but another choice of orbitals often changes a share by 10 to 60% of itself, and typically moves a centre by 0.1 eV, or by 0.3 for an early metal's d and 0.7 for a metal's p."}, "notes": ["Our DFT code projects the states on free atoms' orbitals, made orthogonal by Löwdin's method, and our own script averages over energy, so counts and shares are approximate.", "A shell's centre is the mean energy of the middle 80% of its filled states, over all its element's atoms, and its marks are the means around their 10% and 90% points. Its count includes its share of the bonds, so a formally empty shell has one too.", "Energies are from the Fermi level, and states are counted down to −12 eV, or −17 for Sc 3d. A shell may have gaps between its marks, so its centre is a mean and needn't be a level. Weight in a distant band can pull a mark far out, and the centre too.", "Densities of states are of both spins, and are converged to about 5%, except beside narrow peaks and in dips. Those at the Fermi level are averaged over about 0.1 eV, so beside a steep edge they take in its tail.", "The rest of the states lies in shells that aren't named, such as most elements' outer s, or in no orbital, as between the atoms. Most metals' empty p shells aren't projected on, so their neighbours' counts and shares take in part of that weight.", "The d shell of Sc is wide enough to take in part of the neighbours' states, so its weight in the filled states and at the Fermi level can be too high.", "These states are calculated without spin–orbit coupling, which would split Ir 5d."], "structure": {"cell": {"a": 4.603, "c": 22.129}, "sites": [["Sc", "6c", 0, 0, 0.1302], ["Sc", "6c", 0, 0, 0.3816], ["Ir", "6c", 0, 0, 0.2518], ["Ag", "3a", 0, 0, 0]], "relaxed_in": "r²SCAN", "starting_structure": "a calculated one from the Alexandria database"}, "values": {"filled_shells": {"Sc 3d": {"electrons_per_atom": 1.8, "centre_eV": -2.18, "lower_mark_eV": -4.5, "upper_mark_eV": -0.3}, "Ir 5d": {"electrons_per_atom": 8.2, "centre_eV": -2.85, "lower_mark_eV": -3.6, "upper_mark_eV": -2.2}, "Ag 4d": {"electrons_per_atom": 9.7, "centre_eV": -5.78, "lower_mark_eV": -6.0, "upper_mark_eV": -4.6}}, "states_at_the_fermi_level_per_eV_per_atom": 0.59, "mean_states_per_eV_per_atom_in_ranges_from_the_fermi_level": {"−1.5 to 0 eV": 0.43, "−0.3 to 0 eV": 0.58, "0 to 0.3 eV": 0.61, "0 to 1.5 eV": 0.82}, "shares_at_the_fermi_level_percent": {"Sc 3d": 60, "Ir 5d": 6, "Ag 4d": 1, "the rest": 32}, "states_at_the_fermi_level_per_eV_per_atom_of_its_element": {"Sc 3d": 0.62, "Ir 5d": 0.12, "Ag 4d": 0.057}}, "ground_state": {"method": "r²SCAN", "program": "our DFT code", "energy_above_hull_meV_per_atom": 7, "magnetic_order": "none"}, "notes_on_the_results": {"notes": ["Within 1.5 eV of the Fermi level the density of states, per eV and atom and averaged over about 0.1 eV, is highest (1.50) at +1.45 eV. Within 1.5 eV of the Fermi level it is lowest (0.19) at −0.80 eV."]}, "run_times": {"this_property": ["Our DFT code, r²SCAN single point with density of states (7 atoms, 9×9×9 k-mesh, 17×17×17 k-mesh for the density of states): 19 s on 16 vCPUs (AMD EPYC)."]}}